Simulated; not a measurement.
{"formula": "Y6O5F8", "space_group": "C222", "property": "orbital make-up of the electronic states", "method": {"name": "r²SCAN, with Löwdin's projections of the states", "program": "our DFT code", "known_error": "In our tests on 61 crystals, our DFT code and VASP agreed within 0.05 eV on a centre and 1 point on a share nine times in ten, but another choice of orbitals often changes a share by 10 to 60% of itself, and typically moves a centre by 0.1 eV, or by 0.3 for an early metal's d and 0.7 for a metal's p."}, "notes": ["Our DFT code projects the states on free atoms' orbitals, made orthogonal by Löwdin's method, and our own script averages over energy, so counts and shares are approximate.", "A shell's centre is the mean energy of the middle 80% of its filled states, over all its element's atoms, and its marks are the means around their 10% and 90% points. Its count includes its share of the bonds, so a formally empty shell has one too.", "What a shell has below the lowest energy that is counted, as in the 2s bands of N, O and F, is left out, so its count can be short.", "Energies are from the valence-band top, and states are counted down to −12 eV. A shell may have gaps between its marks, so its centre is a mean and needn't be a level. Weight in a distant band can pull a mark far out, and the centre too.", "The shares of the highest filled and the lowest empty state are means over any states that are degenerate with them. Those within 0.3 eV can differ, since a flatter band nearby can outweigh that state.", "The rest of the states lies in shells that aren't named, such as most elements' outer s, or in no orbital, as between the atoms. Most metals' empty p shells aren't projected on, so their neighbours' counts and shares take in part of that weight.", "The d shell of Y is wide enough to take in part of the neighbours' states, so its weight in the filled states can be too high.", "The remaining notes are on the crystal's structure and ground state.", "The gap in r²SCAN is typically 20 to 30% too narrow, by our tests."], "caution": "The crystal's structure or ground state is in some doubt; see the notes after the results.", "structure": {"cell": {"a": 5.457, "b": 17.274, "c": 5.463}, "sites": [["Y", "4k", 0.25, 0.25, 0.7964], ["Y", "8l", 0.2318, 0.0877, 0.213], ["O", "2a", 0, 0, 0], ["O", "4g", 0, 0.1705, 0], ["O", "4g", 0, 0.3396, 0], ["F", "2b", 0, 0.5, 0], ["F", "2d", 0, 0, 0.5], ["F", "4h", 0, 0.1473, 0.5], ["F", "4h", 0, 0.2906, 0.5], ["F", "4h", 0, 0.4315, 0.5]], "relaxed_in": "r²SCAN", "starting_structure": "a calculated one from the Materials Project"}, "values": {"filled_shells": {"Y 4d": {"electrons_per_atom": 1.1, "centre_eV": -2.94, "lower_mark_eV": -4.9, "upper_mark_eV": -1.0}, "O 2p": {"electrons_per_atom": 4.9, "centre_eV": -1.49, "lower_mark_eV": -2.7, "upper_mark_eV": -0.6}, "F 2p": {"electrons_per_atom": 5.6, "centre_eV": -3.81, "lower_mark_eV": -5.0, "upper_mark_eV": -2.2}}, "shares_within_0.3_eV_of_the_valence_band_top_percent": {"O 2p": 90, "Y 4d": 6, "F 2p": 2, "the rest": 2}, "shares_within_0.3_eV_of_the_conduction_band_bottom_percent": {"Y 4d": 82, "O 2p": 7, "F 2p": 3, "the rest": 8}, "shares_of_the_highest_filled_state_percent": {"O 2p": 91, "Y 4d": 5, "F 2p": 2, "the rest": 2}, "shares_of_the_lowest_empty_state_percent": {"Y 4d": 90, "O 2p": 4, "F 2p": 2, "the rest": 4}}, "ground_state": {"method": "r²SCAN", "program": "our DFT code", "energy_above_hull_meV_per_atom": 77, "magnetic_order": "none"}, "notes_on_the_results": {"notes": ["The remaining notes are on the crystal's structure and ground state.", "The crystal's relaxation began in space group C2 with 19 atoms in the primitive cell, and ended within 0.03 Å of the higher symmetry of space group C222.", "Another structure of this formula, one from the Materials Project in space group P2_1/c, lies 64 meV per atom below the crystal."]}, "run_times": {"this_property": ["Our DFT code, r²SCAN single point with density of states (19 atoms, 5×5×5 k-mesh, 1,210-point k-mesh for the density of states): 70 s on 16 vCPUs (AMD EPYC)."]}}